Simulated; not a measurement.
{"formula": "Mo3Pt", "space_group": "Pm-3n", "property": "plasma frequency and Fermi velocity", "method": {"name": "r²SCAN", "program": "The DFT code and BoltzTraP2 26.3.1", "known_error": "In our tests on 28 metals, its plasma frequencies missed the measured ones by 13% in the median and were mostly too high, most of all in the magnets Fe and FeSn, at 1.7 and 2.6 times the measured."}, "notes": ["BoltzTraP2 interpolated the bands from 1012 irreducible k-points. The sums over the Fermi surface are at 300 K, without spin–orbit coupling. The plasma frequency is Drude's, unscreened. All electrons are taken to have one mean free path λ, which isn't calculated. Correlations that make electrons heavier are left out."], "caution": "Some of these results are doubtful; see the notes after them.", "structure": {"cell": {"a": 4.985}, "sites": [["Mo", "6c", 0.25, 0, 0.5], ["Pt", "2a", 0, 0, 0]], "relaxed_in": "r²SCAN", "starting_structure": "a calculated one from the Materials Project"}, "values": {"plasma_frequency_eV": 4.82, "rms_fermi_velocity_1e5_m_per_s": 3.8, "resistivity_times_mean_free_path_1e-16_ohm_m2": 9.6}, "ground_state": {"method": "r²SCAN", "program": "dft", "energy_above_hull_meV_per_atom": 70, "magnetic_order": "none"}, "notes_on_the_results": {"notes": ["A check of the slopes at some points suggests that the interpolation makes the plasma frequency about 3% too high.", "The remaining notes are on the crystal's structure and ground state.", "Learned potentials relaxed some other structures of this formula and put them higher, and DFT didn't calculate them, so one may still be lower."]}, "run_times": {"this_property": ["r²SCAN single point with band energies, 3 runs (8 atoms, 500 k-points): from 12 s (bands at 40 k-points) to 22 s (bands at 84 k-points) on 4 vCPUs, summing to 49 s.", "r²SCAN single point with band energies, 6 runs (8 atoms, 500 k-points): from 6 s (bands at 320 k-points) to 22 s (bands at 1,012 k-points) on 16 vCPUs (AMD EPYC), summing to 75 s.", "BoltzTraP2, band interpolation and Boltzmann transport, 5 runs (8 atoms, 6 bands): from 4 s (40 irreducible k-points) to 28 s (1,012 irreducible k-points) on 4 vCPUs (AMD EPYC), summing to 59 s.", "Together these used 27 vCPU-minutes."]}}